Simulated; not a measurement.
{"formula": "GaTe", "space_group": "R3m", "property": "Seebeck coefficient against doping and temperature", "of": {"carriers": "holes"}, "method": {"name": "Boltzmann equation at a constant relaxation time, on r²SCAN's bands with spin–orbit coupling and without rVV10", "program": "The DFT code and BoltzTraP2 26.3.1", "known_error": "In our tests on 18 doped crystals with gaps under 1 eV in r²SCAN, it missed 76 measured coefficients by 24 μV/K in the median, and nine in ten by under 100. Our checks add no k-points between the lines that a note describes, so a value can occasionally be off by several times what they show, above all where many bands cross near an edge, as in a supercell."}, "notes": ["Each mass is that of one parabolic band with as many holes and the same conductivity or Seebeck coefficient. Those are of the holes alone, and count the undoped crystal's own among them.", "The values without an axis are for grains of all orientations side by side.", "While one sign of carrier conducts, the coefficient depends on how the relaxation time changes with energy, and not on its length. The second set of values has scattering in proportion to the density of states, which in doped crystals missed measurements by more, nearly always falling short, and sometimes had the wrong sign.", "The highest power factor is sought among the dopings of 10¹⁷ to 10²¹ per cm³ that give the coefficient the carriers' own sign, and leave the Fermi level within 0.5 eV of the gap.", "Doping only moves the Fermi level in the static crystal's bands, which is crude at 10²¹ per cm³. Phonon drag and polarons are left out, and whether the crystal can be so doped or so heated isn't calculated.", "The remaining notes are on the crystal's structure and ground state.", "Without spin–orbit coupling, a narrow gap in r²SCAN+rVV10 of a compound of Sb, Te, Hg or Tl can be too wide as well as too narrow."], "caution": "Some of these results are doubtful; see the notes after them.", "structure": {"cell": {"a": 4.071, "c": 25.381}, "sites": [["Ga", "3a", 0, 0, 0], ["Ga", "3a", 0, 0, 0.0956], ["Te", "3a", 0, 0, 0.2839], ["Te", "3a", 0, 0, 0.4785]], "relaxed_in": "r²SCAN+rVV10", "starting_structure": "a calculated one from the Alexandria database"}, "values": {"net_doping_per_cm3": [1e+18, 1e+19, 1e+20, 1e+21], "seebeck_coefficient_microvolt_per_K": {"300 K": [350, 169, 55, null], "600 K": [427, 259, 104, null], "900 K": [74, 293, 145, null]}, "seebeck_coefficient_with_scattering_by_density_of_states_microvolt_per_K": {"300 K": [290, 115, 25, null], "600 K": [375, 196, 56, null], "900 K": [204, 239, 87, null]}, "seebeck_coefficient_by_axis_microvolt_per_K": {"a": {"300 K": [351, 172, 62, null], "600 K": [402, 269, 117, null], "900 K": [-149, 276, 162, null]}, "c": {"300 K": [349, 168, 51, null], "600 K": [437, 255, 99, null], "900 K": [265, 300, 137, null]}}, "conductivity_over_relaxation_time_1e18_per_ohm_m_s": {"300 K": [0.11, 1.0, 7.8, null], "600 K": [0.094, 0.89, 7.4, null], "900 K": [0.27, 0.83, 7.0, null]}, "conductivity_over_relaxation_time_by_axis_1e18_per_ohm_m_s": {"a": {"300 K": [0.044, 0.42, 3.5, null], "600 K": [0.041, 0.38, 3.5, null], "900 K": [0.18, 0.39, 3.4, null]}, "c": {"300 K": [0.23, 2.2, 16, null], "600 K": [0.2, 1.9, 15, null], "900 K": [0.43, 1.7, 14, null]}}, "undoped_seebeck_coefficient_microvolt_per_K": {"300 K": null, "600 K": -54, "900 K": -62}, "undoped_seebeck_coefficient_with_scattering_by_density_of_states_microvolt_per_K": {"300 K": 476, "600 K": 200, "900 K": 122}, "undoped_seebeck_coefficient_by_axis_microvolt_per_K": {"a": {"300 K": -509, "600 K": -338, "900 K": -274}, "c": {"300 K": 458, "600 K": 239, "900 K": 177}}, "undoped_conductivity_over_relaxation_time_1e18_per_ohm_m_s": {"300 K": 4.8e-05, "600 K": 0.025, "900 K": 0.26}, "undoped_conductivity_over_relaxation_time_by_axis_1e18_per_ohm_m_s": {"a": {"300 K": 3.5e-05, "600 K": 0.019, "900 K": 0.2}, "c": {"300 K": 7.4e-05, "600 K": 0.037, "900 K": 0.36}}, "undoped_carriers_of_each_sign_per_cm3": {"300 K": 230000000000000.0, "600 K": 1.3e+17, "900 K": 1.5e+18}, "fermi_level_below_the_valence_band_top_eV": {"300 K": [-0.04, 0.04, 0.19, null], "600 K": [-0.14, -0.01, 0.18, null], "900 K": [-0.21, -0.08, 0.15, null]}, "conductivity_mass_in_electron_masses": {"300 K": [0.26, 0.28, 0.36, null], "600 K": [0.31, 0.32, 0.38, null], "900 K": [0.35, 0.35, 0.4, null]}, "seebeck_mass_in_electron_masses": {"300 K": [0.33, 0.34, 0.4, null], "600 K": [0.36, 0.37, 0.41, null], "900 K": [0.39, 0.39, 0.42, null]}, "highest_power_factor_over_relaxation_time_1e10_W_per_m_K2_s": {"300 K": 3.0, "600 K": 8.3, "900 K": 15}, "doping_at_that_power_factor_per_cm3": {"300 K": 2e+19, "600 K": 6e+19, "900 K": 1e+20}, "seebeck_coefficient_at_that_power_factor_microvolt_per_K": {"300 K": 130, "600 K": 134, "900 K": 136}, "gap_of_these_bands_eV": 0.54}, "ground_state": {"method": "r²SCAN+rVV10", "program": "dft", "energy_above_hull_meV_per_atom": 0, "magnetic_order": "none"}, "notes_on_the_results": {"notes": ["The undoped crystal's own electrons and holes change the coefficient by 10 μV/K or more up to 10¹⁸ per cm³ at 600 K and up to 10¹⁹ at 900 K, and the second set's often at heavier doping and lower temperature too. Those values hang on the gap, and on giving electrons and holes the same relaxation time. r²SCAN usually makes a gap too narrow. HSE06 gives these bands a gap of 0.87 eV.", "The bands have a gap of 0.54 eV, against a gap of 0.64 eV without spin–orbit coupling.", "Within 0.3 eV of their top, the valence bands have maxima at the zone-boundary point k = (0, 0, 1.5) (one valley). Here k is in the reciprocal axes of the conventional cell. Valleys with a barrier of under 15 meV between them count as one. Where two bands cross, the interpolation can make the crossing look like a valley.", "The sums count the calculated bands' states within 1.2 eV of the band edges, with BoltzTraP2's limit on the Fermi function's argument (fd._FD_XMAX) set to 60. For the second set, our script finds the mean squared velocity at each energy in bins of 0.005 meV, on up to eight randomly shifted k-meshes.", "BoltzTraP2 interpolated the bands from 1,294 k-points that symmetry leaves distinct, and misses further points near the edges by about 1 meV. The crystal's lattice planes lie up to 8.5 Å apart, so each k-point near a band edge was put on a line of 16 across the zone, at right angles to those planes. As a check, the sums were repeated with lines of half as many, and with a Fourier series that is smoother from one line to the next, each time with other random shifts. That changes the given tables of Seebeck coefficients and conductivities by 4% or less, with a coefficient's size taken as at least 86 μV/K and at most 500. Any that it changes by over 5%, or doesn't give, is null, as is an axis's coefficient wherever its conductivity is. So is any mass or power factor that rests on one, or itself changes by over 10%, or whose best doping isn't settled.", "The undoped values hang on the gap, and the coefficient above all on the assumption that electrons and holes have the same relaxation time. At 600 and 900 K the two sets disagree even in its sign, so the bands alone don't settle it. At 300 K they hold only for a perfect crystal, since a real one's defects can outnumber so few carriers.", "A Seebeck coefficient is also null where the Fermi level would lie over 0.5 eV beyond the gap, which wasn't calculated."]}, "run_times": {"this_property": ["r²SCAN single point, 2 runs (4 atoms): 5 s (100 k-points) and 8 s (392 k-points) on 4 vCPUs (AMD EPYC).", "r²SCAN single point with band energies, 2 runs (4 atoms, 242 k-points): 11 s (bands at 38 k-points) and 16 s (bands at 150 k-points) on 4 vCPUs (AMD EPYC).", "r²SCAN+SOC single point with band energies, 2 runs (4 atoms, 196 k-points): 19 s (bands at 41 k-points) and 20 s (bands at 48 k-points) on 4 vCPUs (AMD EPYC).", "r²SCAN+SOC single point with band energies, 2 runs (4 atoms, 196 k-points): 12 s (bands at 98 k-points) and 14 s (bands at 91 k-points) on 16 vCPUs (AMD EPYC).", "r²SCAN+SOC single point with band energies, 5 runs (4 atoms, 196 k-points): from 71 s (bands at 212 k-points) to 7.8 min (bands at 213 k-points) on 4 vCPUs (Intel Xeon), summing to 16 min.", "BoltzTraP2, band interpolation and Boltzmann transport, 3 runs (4 atoms, 8 bands): from 44 s to 80 s (both of those: 1,294 irreducible k-points) on 4 vCPUs (Intel Xeon), summing to 3.0 min.", "BoltzTraP2, band interpolation and search for valleys (4 atoms, 8 bands, 238 irreducible k-points): 12 s on 4 vCPUs (AMD EPYC).", "Together these used 87 vCPU-minutes."]}}